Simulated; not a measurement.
{"material": "amorphous P₁₄Se₈₆", "family": "selector and phase-change alloys", "design": {"base": "Se", "second": "P", "second_percent": 14, "third": null, "third_percent": 0, "fourth": null, "fourth_percent": 0}, "nominal_atomic_percent": {"P": 14.0, "Se": 86.0}, "method": "One cell of this glass, which learned potentials quenched from the melt and DFT then relaxed. One cell's values scatter about the glass's. The melts were cooled under a load, which was chosen to bring six trial glasses near their measured densities. So fast a quench leaves more disorder than a real glass has, and the composition may really crystallise or unmix. VASP then calculated the cells in r²SCAN+rVV10 at one k-point, without spin. A cell counts as relaxed if no force is over 0.15 eV/Å. A learned potential proposes how the ions follow a strain or a field, and directions in which it slides are pinned. That can leave one cell's modulus a fifth too high. The moduli are Voigt's averages, an upper bound. Neighbours are counted within 0.4 Å of the sum of their covalent radii but not across four-membered rings, and their means are over the atoms. The mean bond length averages each kind of bond's median. The formation energy is from the elements' crystals and molecules, whose runs had their own cutoff and k-meshes, with no correction. The electrons' responses are plain r²SCAN's. The spectrum is of independent electrons on a finer mesh, with the empty bands raised by HSE06's shift. Tauc's line is fitted where α is 100,000 to 400,000 per cm. The index is at 1550 nm, from that spectrum alone. The index leaves out the defects' absorption, below the Tauc gap or under 0.25 eV in r²SCAN. A nearly gapless cell's index can be a fifth from the others'.", "check_against_measurements": {"summary": "Against measurements on chalcogenide films and glasses, this method's mean error, and its root-mean-square error in a change, were: density 3% low and 4% (32 cases, and 1 with no value); Young's modulus 14% low and 20% (32 cases); index 7% high and 11% (18 cases); dielectric constant κ 4% high and 24% (8 cases, and 2 with no value); Tauc gap 22% low and 29% (27 cases). Over amorphous materials of all sorts, they were 1% high and 2% for 50 bond lengths, and 1% high and 13% for 53 coordination numbers. Between like materials the Tauc gap did no better than predicting no change. There were too few cases to judge dielectric constant κ. No formation energy or thermal conductivity was compared.", "properties": {"density": {"bar": "met", "least_change_taken_as_resolved": "10%"}, "Young's modulus": {"bar": "missed, with an error in a change of 20%, against a bar of 13% and 44% for predicting no change", "least_change_taken_as_resolved": "22%"}, "refractive index": {"bar": "missed, with an error in a change of 11%, against a bar of 3.5% and 22% for predicting no change", "least_change_taken_as_resolved": "13%"}, "mean bond length": {"bar": "missed, with an error in a change of 2.7% among films, against a bar of 2% and 22% for predicting no change", "least_change_taken_as_resolved": "4%"}, "mean coordination number": {"bar": "missed, with an error in a change of 13% (15% among films), against a bar of 10% and 69% for predicting no change", "least_change_taken_as_resolved": "17%"}}, "failed": {"Tauc gap, between like materials": "an error in a change of 29%, against a bar of 9% and 24% for predicting no change"}}, "atoms_in_the_cell": {"P": 14, "Se": 86}, "density_g_per_cm3": 4.01, "youngs_modulus_gpa": 13.251, "mean_coordination": 2.16, "mean_bond_length_angstrom": 2.321, "formation_energy_ev_per_atom": 0.06, "static_dielectric_constant": 9.123, "refractive_index": 2.699, "tauc_gap_ev": 1.359, "bulk_modulus_gpa": 10.971, "shear_modulus_gpa": 5.102, "electronic_dielectric_constant": 7.079, "hse06_gap_between_levels_at_gamma_ev": 1.764, "failures": [], "structure_from_the_learned_potential": {"cubic_cell_side_angstrom": 14.398, "positions_angstrom": {"P": [[3.36, 2.179, 5.444], [6.21, 10.008, 9.537], [6.924, 11.253, 13.287], [4.886, 2.72, 8.397], [6.965, 10.924, 5.707], [2.345, 0.909, 13.512], [2.564, 11.435, 7.875], [2.376, 13.683, 10.586], [12.127, 10.824, 5.29], [0.671, 12.648, 5.013], [0.674, 6.61, 6.772], [7.907, 13.712, 1.325], [5.682, 3.609, 11.63], [7.796, 8.308, 0.105]], "Se": [[8.152, 1.692, 3.782], [4.241, 12.471, 5.125], [3.295, 13.382, 12.627], [10.728, 0.98, 9.502], [12.844, 0.328, 2.029], [2.495, 0.175, 1.26], [8.384, 10.029, 10.181], [11.222, 11.045, 12.414], [0.006, 7.219, 11.284], [13.572, 9.415, 6.307], [3.19, 9.803, 11.154], [8.749, 2.064, 12.716], [1.058, 8.379, 2.786], [6.488, 12.93, 2.895], [9.989, 6.047, 6.683], [1.375, 4.898, 0.629], [5.336, 1.556, 11.589], [7.854, 4.183, 12.329], [11.54, 4.276, 11.274], [12.187, 8.84, 8.15], [0.109, 0.491, 13.097], [1.347, 5.591, 8.707], [2.537, 9.408, 8.927], [8.506, 10.464, 0.384], [13.594, 2.422, 1.496], [3.844, 3.98, 6.694], [1.798, 1.262, 10.13], [13.655, 3.215, 10.853], [6.708, 12.572, 7.018], [14.177, 3.761, 8.687], [2.9, 10.244, 0.124], [10.518, 2.181, 3.816], [8.224, 7.34, 12.696], [13.906, 13.32, 0.288], [11.666, 11.766, 10.236], [8.436, 3.444, 8.871], [2.228, 4.645, 12.969], [6.981, 2.332, 7.428], [13.433, 11.732, 3.659], [13.099, 7.872, 13.114], [0.723, 12.149, 10.681], [10.639, 1.538, 6.053], [8.741, 0.799, 10.724], [5.031, 0.872, 5.34], [12.841, 5.922, 2.393], [5.139, 4.642, 9.664], [8.088, 9.124, 6.556], [3.519, 6.856, 4.137], [2.686, 7.624, 6.23], [6.335, 8.358, 7.936], [11.757, 4.82, 13.504], [4.738, 4.891, 13.212], [5.268, 8.674, 11.174], [7.677, 1.609, 1.519], [9.153, 5.396, 1.659], [10.49, 9.78, 4.413], [0.252, 0.498, 4.69], [9.935, 13.692, 6.112], [9.898, 13.052, 1.223], [2.412, 12.082, 3.648], [4.006, 1.847, 1.971], [6.578, 4.632, 4.239], [12.668, 5.199, 4.613], [3.898, 12.807, 9.104], [6.922, 4.731, 1.907], [6.667, 13.481, 13.828], [11.849, 6.547, 8.042], [5.821, 6.805, 4.621], [2.739, 3.147, 3.416], [13.234, 10.221, 13.318], [0.469, 4.818, 5.373], [12.364, 14.03, 10.485], [9.047, 7.699, 1.953], [11.761, 12.405, 6.874], [8.126, 11.964, 11.463], [5.609, 7.979, 0.713], [1.548, 1.244, 6.509], [13.138, 8.244, 2.481], [8.258, 5.703, 8.225], [2.223, 6.959, 11.97], [0.517, 12.304, 8.339], [4.854, 10.077, 1.435], [1.952, 8.124, 0.624], [11.501, 2.812, 0.304], [4.968, 10.112, 5.123], [8.188, 11.432, 3.856]]}}, "structure_relaxed_by_dft": {"cubic_cell_side_angstrom": 14.41, "positions_angstrom": {"P": [[3.284, 2.086, 5.523], [6.379, 10.116, 9.776], [7.019, 11.363, 13.25], [4.889, 2.711, 8.393], [7.036, 10.956, 5.629], [2.517, 0.73, 13.507], [2.457, 11.319, 7.776], [2.405, 13.54, 10.556], [12.026, 10.866, 5.302], [0.643, 12.573, 5.025], [0.545, 6.684, 6.69], [7.894, 13.815, 1.287], [5.637, 3.571, 11.618], [7.697, 8.419, 0.28]], "Se": [[8.049, 1.799, 3.758], [4.2, 12.37, 5.035], [3.444, 13.221, 12.552], [10.902, 1.074, 9.594], [13.013, 0.318, 2.084], [2.82, 14.366, 1.223], [8.538, 9.99, 10.427], [11.301, 11.113, 12.511], [0.063, 7.343, 11.172], [13.474, 9.428, 6.283], [3.219, 9.739, 11.059], [8.717, 2.086, 12.718], [1.108, 8.309, 2.675], [6.534, 12.985, 2.886], [10.031, 6.071, 6.678], [1.235, 4.925, 0.431], [5.338, 1.516, 11.515], [7.771, 4.202, 12.351], [11.589, 4.416, 11.301], [12.17, 8.852, 8.196], [0.252, 0.275, 13.161], [1.422, 5.874, 8.646], [2.747, 9.299, 8.764], [8.527, 10.551, 0.389], [13.688, 2.354, 1.322], [3.763, 3.93, 6.739], [1.75, 1.099, 10.186], [13.801, 3.514, 10.996], [6.667, 12.636, 6.888], [0.104, 3.847, 8.841], [2.755, 10.213, 14.293], [10.434, 2.178, 3.753], [7.914, 7.319, 12.92], [14.039, 13.195, 0.369], [11.714, 11.847, 10.319], [8.434, 3.515, 8.854], [2.19, 4.634, 12.816], [6.997, 2.394, 7.382], [13.384, 11.696, 3.678], [13.147, 7.891, 13.017], [0.78, 11.966, 10.753], [10.576, 1.622, 6.018], [8.846, 0.88, 10.705], [4.981, 0.824, 5.415], [12.993, 5.727, 2.331], [5.079, 4.631, 9.648], [8.174, 9.244, 6.627], [3.536, 6.828, 4.183], [2.306, 7.925, 5.854], [6.435, 8.56, 8.074], [11.658, 4.802, 13.586], [4.651, 4.816, 13.22], [5.322, 8.627, 11.202], [7.575, 1.703, 1.495], [9.015, 5.441, 1.63], [10.443, 9.755, 4.379], [0.272, 0.42, 4.705], [9.798, 13.829, 6.243], [9.909, 13.241, 1.094], [2.313, 11.906, 3.616], [4.038, 1.815, 2.054], [6.526, 4.658, 4.366], [12.714, 4.961, 4.527], [3.796, 12.785, 8.896], [6.764, 4.963, 2.03], [6.628, 13.563, 13.829], [11.878, 6.55, 8.05], [5.752, 6.756, 5.068], [2.622, 3.003, 3.455], [13.288, 10.212, 13.405], [0.465, 4.783, 5.445], [12.485, 14.084, 10.59], [9.117, 7.738, 1.984], [11.58, 12.41, 6.897], [8.354, 12.065, 11.536], [5.665, 8.366, 1.436], [1.498, 1.147, 6.612], [13.197, 8.066, 2.472], [8.266, 5.768, 8.2], [2.287, 6.978, 11.862], [0.406, 12.042, 8.449], [4.732, 10.475, 1.258], [1.985, 8.08, 0.475], [11.543, 2.681, 0.17], [5.067, 10.069, 5.011], [8.296, 11.445, 3.779]]}}, "run_times": ["melt and quench on a learned NEP in LAMMPS, and an anneal on PET-MAD-S 1.6, 6 runs (100 atoms): 734 to 847 s each on 4 vCPUs (AMD EPYC, Intel Xeon).", "r²SCAN+rVV10 relaxation in VASP, 6 runs (100 atoms): 863 to 2,503 s each on 16 vCPUs (AMD EPYC, Intel Xeon).", "r²SCAN response to a field in VASP, 3 runs (100 atoms): 1,433 to 3,371 s each on 16 vCPUs (AMD EPYC, Intel Xeon).", "r²SCAN+rVV10 force constants in VASP, 3 runs (100 atoms): 424 to 480 s each on 16 vCPUs (AMD EPYC, Intel Xeon).", "r²SCAN+rVV10 elastic constants in VASP, 5 runs (100 atoms): 728 to 1,172 s each on 16 vCPUs (AMD EPYC).", "HSE06 levels in VASP, 4 runs (100 atoms): 138 to 292 s each on 16 vCPUs (AMD EPYC, Intel Xeon).", "r²SCAN optical spectrum in VASP, 4 runs (100 atoms): 401 to 782 s each on 16 vCPUs (AMD EPYC, Intel Xeon).", "r²SCAN response to a field in VASP, with no result: 135 s on 16 vCPUs (AMD EPYC).", "r²SCAN+rVV10 elastic constants in VASP, with no result: 246 s on 16 vCPUs (AMD EPYC)."]}